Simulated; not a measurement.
{"formula": "RbPm2F7", "space_group": "Cmmm", "property": "relaxed structure and formation energy", "method": {"name": "r²SCAN", "program": "our DFT code", "known_error": "On compounds of trivalent lanthanides with 4f in the core in our tests, it missed measured volumes by 1.5% and five formation enthalpies by 0.1 eV per atom on average. Its competing phases and elements may have used any of our builds. Put on one zero, their energies agreed within 0.13 meV per atom in nine of ten, but about one magnetic run in fifty ended in another state."}, "notes": ["The hull is built from a list of measured and predicted phases of these elements, in the same method. Most of those were relaxed by a learned potential and then loosely by DFT, which in a few left the potential's cell as it was.", "The density takes Pm's mass number as 145.", "A label such as F1 counts that element's sites, in the structure's order.", "The formation energy is relative to bcc Rb, double hcp Pm and F₂ molecules.", "Our list of phases has no other structure of this formula, so none was compared.", "Pm is calculated as trivalent, with its 4f electrons held in the core, so their moment and levels are left out. Its PAW file is pslibrary's, regenerated with an added f projector that was set by agreement with VASP.", "Holding 4f in the core leaves false steps in formation energy from one lanthanide to the next. The energy above the hull mostly cancels these steps. A frozen 4f shell overstates the lanthanides' contraction. In our r²SCAN tests against measured cells, insulators' volumes were typically 2% too large with Pr or Nd and 1 to 2% too small with Dy to Tm, against 0.5% too large with Y, La or Lu.", "Promethium has no stable isotope, so this crystal is radioactive.", "The gap in r²SCAN is usually too narrow, but the 4f levels that are left out, above all Pr's and Tb's, can really lie inside a wide gap, and make the real one narrower still."], "values": {"formation_energy_eV_per_atom": -4.109, "energy_above_hull_meV_per_atom": 74, "band_gap_eV": 7.07, "gap_is_direct": true, "least_direct_gap_eV": 7.07, "density_g_per_cm3": 4.44, "volume_Å3_per_atom": 19.0, "magnetic_order_without_4f_moments": "none", "dimensions_of_bonding": 3, "is_polar": false, "nearest_neighbours_Å": {"Pm–F": 2.26, "Rb–F": 3.12}, "neighbours": {"Rb": "10 F (8 at 3.12 and 2 at 3.26 Å)", "Pm": "7 F (1 at 2.26, 2 at 2.27 and 4 at 2.33 Å) [PmF₇ pentagonal bipyramid]", "F1": "2 Pm at 2.26 Å (180° apart)", "F2": "2 Pm at 2.27 Å (166° apart) and 1 Rb at 3.26 Å", "F3": "2 Pm at 2.33 Å (111° apart) and 2 Rb at 3.12 Å"}, "shortest_distances_of_other_pairs_Å": {"Pm–Pm": 3.85}, "lowest_mixture_of_other_formulas": [{"formula": "RbPmF4", "space_group": "Pnma", "share_of_atoms": 0.6, "formation_energy_eV_per_atom": -3.988, "structure_is_by_analogy": true}, {"formula": "PmF3", "space_group": "Pnma", "share_of_atoms": 0.4, "formation_energy_eV_per_atom": -4.474, "structure_is_by_analogy": true}], "energy_above_that_mixture_meV_per_atom": 74}, "structure": {"cell": {"a": 7.27, "b": 11.614, "c": 4.501}, "sites": [["Rb", "2a", 0, 0, 0], ["Pm", "4j", 0, 0.305, 0.5], ["F", "2c", 0.5, 0, 0.5], ["F", "4i", 0, 0.2806, 0], ["F", "8q", 0.1903, 0.1432, 0.5]], "relaxed_in": "r²SCAN", "before_relaxation": {"source": "a calculated one from the Open Quantum Materials Database", "space_group": "Cmmm", "cell": {"a": 7.101, "b": 11.311, "c": 4.398}, "sites": [["Rb", "2a", 0, 0, 0], ["Pm", "4j", 0, 0.3036, 0.5], ["F", "2c", 0.5, 0, 0.5], ["F", "4i", 0, 0.2723, 0], ["F", "8q", 0.1898, 0.1371, 0.5]]}}, "notes_on_the_results": {"notes": ["DFT reaches this structure both by itself and after a learned potential has taken the relaxation's first steps. No distortion of lower symmetry was looked for, except any that an order of spins or orbitals brings, so the crystal may be unstable against one.", "Through its 7 F, Pm shares edges with 2 Pm, and corners with 3 Pm. That count leaves out Rb.", "No moments survive from a start with parallel spins.", "The band gap is direct, at Γ."]}, "run_times": {"relaxation_and_ground_state": ["The learned potential PET-OMat, first guess at the structure, which DFT may not use (10 atoms): 9 s on 4 vCPUs (AMD EPYC).", "Our DFT code, r²SCAN single point, 3 runs (10 atoms): from 9 s (48 k-points, spin-polarised) to 12 s (200 k-points) on 4 vCPUs (Intel Xeon), summing to 33 s.", "Our DFT code, r²SCAN relaxation, 2 runs (10 atoms): 9 s (48 k-points, 5 steps) and 23 s (45 k-points, 6 steps) on 4 vCPUs (Intel Xeon).", "Our DFT code, r²SCAN single point with band energies, 2 runs (10 atoms, 48 k-points): 8 s (bands at 4 k-points) and 13 s (bands at 72 k-points) on 4 vCPUs (Intel Xeon).", "Together these used 6.3 vCPU-minutes."]}}